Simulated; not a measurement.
{"formula": "Ba2CoNbO6", "space_group": "I4/mmm", "property": "band gap", "method": {"name": "HSE06, without phonons or spin–orbit coupling", "program": "dft", "known_error": "In our tests on 44 magnetic insulators of 3d metals, HSE06 missed the measured gap, mostly an edge of absorption, by 0.7 eV on average, and was usually too wide."}, "notes": ["Whether the gap is direct is judged in the zone of the magnetic cell, which is twice as large as the crystal's primitive cell and folds its bands.", "Excitations within a partly filled d shell can absorb light far below this gap.", "The remaining notes are on the crystal's structure and ground state.", "r²SCAN+U can choose the wrong magnetic order, or give one to a crystal that really has none.", "With a U, an order of the d orbitals can distort a crystal far more than it really does."], "caution": "The crystal's structure or ground state is in some doubt; see the notes after the results.", "structure": {"cell": {"a": 5.812, "c": 7.888}, "sites": [["Ba", "4d", 0, 0.5, 0.25], ["Co", "2a", 0, 0, 0], ["Nb", "2b", 0, 0, 0.5], ["O", "4e", 0, 0, 0.2416], ["O", "8h", 0.259, 0.259, 0]], "relaxed_in": "r²SCAN+U (U = 2.3 eV on Co)", "starting_structure": "a calculated one from the Materials Project"}, "values": {"band_gap_eV": 2.59, "gap_type": "indirect, but nearly direct", "least_direct_gap_eV": 2.62, "sizes_of_the_largest_moments_within_atomic_spheres_μB": {"Co": 3.06, "O": 0.17}}, "ground_state": {"method": "r²SCAN+U", "program": "dft", "energy_above_hull_meV_per_atom": 27, "band_gap_eV": 1.51, "magnetic_order": "antiferromagnetic", "kind_of_order_is_decided_in_this_method": false}, "notes_on_the_results": {"notes": ["The remaining notes are on the crystal's structure and ground state.", "The crystal's relaxation began in space group Fm-3m with 10 atoms in the primitive cell, and didn't keep that symmetry.", "The crystal lies 27 meV per atom above another structure of this formula, one built by analogy with a form of Ba₂CrNbO₆, in space group P6_3/mmc."]}, "run_times": {"this_property": ["HSE06 single point with band energies (20 atoms, 30 k-points, bands at 5 k-points, spin-polarised): 57 s on 16 vCPUs (AMD EPYC)."]}}